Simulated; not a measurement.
{"formula": "YPd2Au6", "space_group": "C2/m", "property": "Mössbauer parameters", "of": {"nucleus": "197Au"}, "method": {"name": "r²SCAN", "program": "dft", "known_error": "Those of linear gold(I) were 11 to 38% too small, and those of square-planar gold(III) up to 1.9 mm/s off, most of all where the measured one is near zero."}, "notes": ["Spin–orbit coupling is left out, which can move the gradients at and beside Au. In our tests it moved some heavy elements' by next to nothing, and Bi's in Bi₂Se₃ by over half."], "structure": {"cell": {"a": 12.499, "b": 4.079, "c": 6.628, "beta": 108.65}, "sites": [["Y", "2a", 0, 0, 0], ["Pd", "4i", 0.4481, 0, 0.6692], ["Au", "4i", 0.1089, 0, 0.661], ["Au", "4i", 0.2256, 0, 0.3402], ["Au", "4i", 0.3301, 0, 0.9903]], "relaxed_in": "r²SCAN", "starting_structure": "a calculated one from the Alexandria database"}, "values": {"sites": {"Au1": {"isomer_shift_mm_per_s": null, "quadrupole_splitting_mm_per_s": 0.74, "Vzz_1e21_V_per_m2": 6.88, "asymmetry": 0.2, "Vzz_axis": "along its bonds to Au and Y"}, "Au2": {"isomer_shift_mm_per_s": null, "quadrupole_splitting_mm_per_s": 0.6, "Vzz_1e21_V_per_m2": 5.49, "asymmetry": 0.43, "Vzz_axis": "along its bonds to Pd and Y"}, "Au3": {"isomer_shift_mm_per_s": null, "quadrupole_splitting_mm_per_s": -1.47, "Vzz_1e21_V_per_m2": -13.7, "asymmetry": 0.24, "Vzz_axis": "at 85° to its shortest bond (to Au)"}}}, "ground_state": {"method": "r²SCAN", "program": "dft", "energy_above_hull_meV_per_atom": 22, "magnetic_order": "none"}, "notes_on_the_results": {"notes": ["The parameters are for atoms at rest. Velocities are for the γ ray of 77.3 keV. The splitting has the sign of eQVzz, for the ground level's tabulated quadrupole moment Q of +547 mb (Stone, IAEA, INDC(NDS)-0833, 2021). A site's number counts its element's sites in the structure's order.", "At Au1 the isomer shift comes out as +0.68 mm/s.", "At Au2 the isomer shift comes out as +0.62 mm/s.", "At Au3 the isomer shift comes out as +1.83 mm/s.", "By Löwdin's projections in the DFT code, Au1's d orbitals hold 9.73 electrons, and dxy + dx²−y² − (dxz + dyz)/2 − dz² is +0.03, with z along the axis of Vzz; Au2's d orbitals hold 9.73 electrons, and dxy + dx²−y² − (dxz + dyz)/2 − dz² is +0.03, with z along the axis of Vzz; Au3's d orbitals hold 9.71 electrons, and dxy + dx²−y² − (dxz + dyz)/2 − dz² is −0.03, with z along the axis of Vzz. These counts move charge from anions to cations, so they compare only between sites with like neighbours, and to about 0.03 electron. A positive imbalance makes Vzz more positive, but uneven p orbitals, which aren't counted, often outweigh it.", "The isomer shift is against a source in Pt, from the density at the nucleus by a straight line that is fitted to the measured shifts of 12 sites. It misses those by nearly a fifth of their range, so the shift isn't given as a value."]}, "run_times": {"this_property": ["r²SCAN single point with electric field gradients (9 atoms, 2,640 k-points): 67 s on 16 vCPUs (Intel Xeon).", "r²SCAN single point with electric field gradients on a coarser k-mesh as a check (9 atoms, 1,250 k-points): 3.3 min on 4 vCPUs (Intel Xeon).", "r²SCAN single point (9 atoms, 576 k-points): 18 s on 16 vCPUs (AMD EPYC).", "Together these used 36 vCPU-minutes."]}}